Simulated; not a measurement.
{"fragment": "cyclo[CH2CH2CH2CH2CH2CH2]", "formula": "C6H12", "face": "Ru(10-11)", "about": "Part of a network of reactions for the thermal atomic layer deposition of Ru on itself. The slab was cut from the crystal at rev-vdW-DF2's lattice (a = 2.711, c = 4.276 Å), and is 6.5 Å thick, with its lowest 50% of atoms held. In rev-vdW-DF2 its surface energy is 10% above that of the lowest face that was tried, (0001). In rev-vdW-DF2's tests of this slab with Cl, CO and an adatom, a finer k-mesh than the energies' moved an energy of adsorption by up to 0.02 eV (1.0%), a wider cell (where the site was the same) by 0.008 eV (0.4%), and more held layers by 0.09 eV (4.8%), where the percentages are of those energies' mean size.", "method": "Plane-wave PAW DFT. rev-vdW-DF2 made the structures and vibrations, from starts that learned potentials proposed, and r²SCAN+rVV10, optB88-vdW and RPBE are single points on those structures. optB88-vdW is close kin to rev-vdW-DF2, so their agreement shows little, and RPBE has no dispersion, so it binds large fragments too weakly. A star marks what is adsorbed. Each fragment is alone in its cell on a clean face, where a film that grows is crowded and rough. Energies are electronic, with no zero-point energy unless they say so. The slab is Ru56, with its lowest 28 atoms held, in a cell of 0.93 nm² by 25 Å, with a dipole correction. Its k-mesh is 2×2 shifted for structures and 3×3 for energies, which are extrapolated from a Gaussian smearing of 0.2 eV. Each energy had a search for lower electronic states. rev-vdW-DF2's also tested for a magnet, and the other methods have spin only where it found one. Free molecules and solids were relaxed in rev-vdW-DF2 too, in cells and meshes of their own, and each method has one cutoff for them and the slab. Atoms count as bonded within 1.22 times the sum of their covalent radii plus 0.1 Å, and hollows of different stacking aren't told apart. Wavenumbers are with the slab held still, so by the reduced mass the stretch of a bond to one of its atoms is too low, by up to about half where that atom is much the lighter.", "search": "The learned potential PET-MAD relaxed 112 starts, which were made by docking it at random sites. It then tried 96 changes to the lowest. Another learned potential relaxed 144 more starts. DFT relaxed 5 of the proposed structures.", "known_errors": ["Against 9 binding energies of H, O and small molecules on Ru, Rh and Ir, derived from measurements, the mean absolute error was 0.33 eV (29% of the mean size) in rev-vdW-DF2, 0.49 (43%) in r²SCAN+rVV10, 0.33 (29%) in optB88-vdW and 0.29 (25%) in RPBE. In rev-vdW-DF2, all of them were too strong. RPBE's error is mostly that of NH₃ and two alkanes, which it binds too weakly or not at all. In rev-vdW-DF2, 7 differences between them of over 0.2 eV (0.61 on average) were 25% off, and 100% had the right sign. So rev-vdW-DF2 missed our pass mark (0.2 eV and 25%, with differences under 50% off and 85% right in sign). Trends between faces are barely tested. No measured case had a halogen, a precursor or a large ligand, or was on Mo or a compound.", "A random 75 early fragments were searched again, about three times as hard and from another seed. In rev-vdW-DF2 that found a state over 0.1 eV lower (3% of a mean formation energy) in 6 of them, by at most 0.8 eV. The larger ones among them had had about 50 to 65 starts on PET-MAD, where later ones have 112."], "adsorption_energy_eV": {"reaction": "cyclo[CH2CH2CH2CH2CH2CH2](g) → cyclo[CH2CH2CH2CH2CH2CH2]*", "rev-vdW-DF2": -0.73, "r²SCAN+rVV10": -0.89, "optB88-vdW": -0.83, "RPBE": 0.28, "range": "1.17 eV, 171% of their mean size (0.16 eV without RPBE)", "signs": "differ, but only by RPBE's"}, "formation_energy_eV": {"reaction": "6 CH4(g) → cyclo[CH2CH2CH2CH2CH2CH2]* + 6 H2(g)", "rev-vdW-DF2": 3.08, "r²SCAN+rVV10": 3.45, "optB88-vdW": 3.0, "RPBE": 4.99, "range": "1.99 eV, 55% of their mean size (0.45 eV without RPBE)", "signs": "agree"}, "desorption": {"about": "Whole, by detailed balance with an ideal gas, assuming that every collision sticks with no barrier, on 15 sites a nm². It may react sooner. The adsorbate's atoms vibrate harmonically on a rigid slab, with imaginary modes and those under 50 cm⁻¹ raised to that, which understates the entropy of what is loosely bound.", "°C": [200, 300, 400], "rev-vdW-DF2_zero_point_change_on_adsorbing_eV": -0.08, "free_energy_of_adsorption_at_10_Pa_eV": {"rev-vdW-DF2": [0.35, 0.58, 0.8], "r²SCAN+rVV10": [0.18, 0.41, 0.64], "optB88-vdW": [0.25, 0.48, 0.7]}, "log10_rate_constant_per_s": {"rev-vdW-DF2": [7.7, 9.0, 9.9], "r²SCAN+rVV10": [5.9, 7.5, 8.6], "optB88-vdW": [6.6, 8.1, 9.1], "range": [1.8, 1.5, 1.3]}, "unbound_at_this_structure_or_too_weakly_bound_for_a_rate_in": ["RPBE"]}, "in_rev-vdW-DF2": {"bonded": "no bond to the slab", "bonds_to_the_slab_Å": "none, and the nearest contact is 2.09 Å", "own_bonds_Å": {"C1–C4": 1.53, "C4–C7": 1.53, "C7–C10": 1.53, "C10–C13": 1.53, "C1–C16": 1.53, "C13–C16": 1.53}, "bader_charge_e": 0.03, "bader_charges_e": {"C1": 0.04, "C4": 0.04, "C7": 0.03, "C10": 0.04, "C13": 0.04, "C16": 0.05}, "work_function_eV": {"clean": 5.2, "with_it": 4.34}, "largest_move_of_a_slab_atom_Å": 0.02, "wavenumbers_cm-1": "37 43 56 75 100 112 234 235 362 420 424 492 736 749 793 846 847 860 862 981 1001 1016 1020 1079 1098 1115 1148 1188 1236 1242 1270 1297 1297 1306 1336 1339 1344 1346 1388 1417 1419 1434 2589 2614 2713 2902 2903 2908 2953 2955 2957 2962 2970 2971", "poses_and_their_eV_above_it_on_the_structures_mesh": [["no bond to the slab", 0.0], ["no bond to the slab", 0.02], ["no bond to the slab", 0.05]], "structure_Å": "C1 0.00 0.00 3.23; H2 0.01 -0.05 2.10; H3 0.54 -0.91 3.54; C4 -1.45 -0.01 3.70; H5 -1.46 -0.10 4.80; H6 -1.97 -0.91 3.31; C7 -2.19 1.25 3.28; H8 -3.23 1.25 3.66; H9 -2.29 1.25 2.16; C10 -1.46 2.53 3.70; H11 -1.47 2.61 4.80; H12 -1.98 3.42 3.30; C13 -0.01 2.52 3.23; H14 0.00 2.57 2.10; H15 0.52 3.44 3.54; C16 0.75 1.26 3.64; H17 1.76 1.27 3.21; H18 0.87 1.27 4.74"}, "run_times": ["a search for a fragment's poses with the learned potential PET-MAD (74 atoms): 408 s on 16 vCPUs (AMD EPYC).", "relaxations with a learned potential, and not DFT (74 atoms): 24 s on one shared H100.", "rev-vdW-DF2 relaxation of a slab, 6 runs (56 to 74 atoms): 27 to 581 s each on 16 vCPUs (AMD EPYC, Intel Xeon).", "rev-vdW-DF2 single point on a slab, with a search for lower electronic states, 3 runs (56 to 74 atoms): 19 to 386 s each on 16 vCPUs (AMD EPYC).", "r²SCAN+rVV10 single point on a slab, with a search for lower electronic states, 2 runs (56 to 74 atoms): 107 to 486 s each on 16 vCPUs (AMD EPYC, Intel Xeon).", "optB88-vdW single point on a slab, with a search for lower electronic states, 2 runs (56 to 74 atoms): 68 to 82 s each on 16 vCPUs (Intel Xeon).", "RPBE single point on a slab, with a search for lower electronic states, 2 runs (56 to 74 atoms): 29 to 34 s each on 16 vCPUs (AMD EPYC).", "rev-vdW-DF2 force constants of an adsorbate by finite differences in the DFT code, 3 runs (74 atoms): 388 to 1,241 s each on 16 vCPUs (AMD EPYC, Intel Xeon)."]}